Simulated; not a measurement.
{"formula": "Ba2CaReO6", "space_group": "P-1", "property": "surface energy and work function", "of": {"face": "(1 0 0)", "terminations": ["BaO2, with O at 0.18 Å beneath it as cut", "Ca, with BaO2 at 1.24 Å beneath it as cut"]}, "method": {"name": "r²SCAN on a slab", "program": "dft", "known_error": "In our r²SCAN tests on four faces of Fe and Ni, work functions were 0.25 to 1.0 eV too low, and Fe's mean surface energy matched measurement; other magnets' are untested."}, "notes": ["The slab was started in the crystal's magnetic order, and no other was tried at the face.", "The surface stress is rough: in our test on one face of a metal, it went from 0.8 to 1.9 N/m with the mesh and the thickness.", "The moments are sizes, for each element's outermost atoms, however deep those lie. Each is within a sphere whose radius is about 0.4 of its atom's shortest bond, so a change in that bond at the face changes the value by that alone.", "The cut breaks 19.8 Ba–O (2.86 to 3.11 Å) and 9.9 Ca–O (2.28 Å) bonds per nm², for the two new faces together.", "The slab's two sides differ, so its energy and stress are their means, and any pair of numbers is in the order of the terminations.", "The slab is bare and stoichiometric. A learned potential (PET-OMat) chose its cut and starting positions, from which r²SCAN relaxed it, with its middle held. A reconstruction may have been missed, and no other thickness was tried.", "The values leave out spin–orbit coupling.", "The remaining notes are on the crystal's structure and ground state.", "The crystal's structure is within 0.1 Å of space group R-3.", "The ground state's two gaps alone don't show whether spin–orbit coupling has inverted the bands.", "The magnetic orders were compared without spin–orbit coupling, which is strong on Re, and can change which is lowest.", "r²SCAN can choose the wrong magnetic order, or give one to a crystal that really has none."], "caution": "Some of these results are doubtful; see the notes after them.", "structure": {"cell": {"a": 5.902, "b": 5.903, "c": 5.905, "alpha": 60.42, "beta": 60.38, "gamma": 60.36}, "sites": [["Ba", "2i", 0.2501, 0.2501, 0.2503], ["Ca", "1a", 0, 0, 0], ["Re", "1h", 0.5, 0.5, 0.5], ["O", "2i", 0.2517, 0.2912, 0.7331], ["O", "2i", 0.2704, 0.7508, 0.7061], ["O", "2i", 0.2903, 0.7276, 0.2528]], "relaxed_in": "r²SCAN", "starting_structure": "a measured one from the Crystallography Open Database", "slab": {"atoms": 40, "thickness_A": 19.4, "surface_cell": {"a": 5.9, "b": 5.9, "gamma": 119.6}}}, "values": {"mean_surface_energy_J_per_m2": 1.09, "work_function_eV": [2.55, 2.42], "mean_tensile_surface_stress_averaged_over_directions_N_per_m": 1.1, "outer_atoms_move_out_from_slab_middle_A": [{"Ba": -0.17, "O": -0.13}, {"Ca": -0.09}], "moment_within_spheres_of_topmost_atoms_μB": [{"Re": 0.02}, {"Re": 0.72}], "their_moment_within_spheres_in_the_crystal_μB": [{"Re": 0.38}, {"Re": 0.38}]}, "ground_state": {"method": "r²SCAN", "program": "dft", "energy_above_hull_meV_per_atom": 0, "magnetic_order": "antiferromagnetic", "kind_of_order_is_decided_in_this_method": false}, "notes_on_the_results": {"notes": ["Those differ slightly, which adds to the error of any difference between the runs, and can by itself fail a check.", "Another cut of this face gives 1.09 J/m².", "The remaining notes are on the crystal's structure and ground state.", "The crystal's relaxation began in space group I4/m with 10 atoms in the primitive cell, and didn't keep that symmetry.", "Without a U, the gap in r²SCAN of a compound with moments on an open d shell can be several times too narrow."]}, "run_times": {"this_property": ["The learned potential PET-OMat, first guess at the structure, which DFT may not use (20 atoms): 9 s on 4 vCPUs (AMD EPYC).", "The learned potential PET-OMat, screening and relaxations of candidate slabs, 4 runs: from 95 s (at most 96 atoms, 1 face) to 4.7 min (at most 200 atoms, 4 faces) on 16 vCPUs, summing to 12 min.", "r²SCAN relaxation in a fixed cell, 5 runs (spin-polarised, cell with vacuum): from 6.0 min (60 atoms, 28 k-points, 8 steps) to 12 min (80 atoms, 21 k-points, 8 steps) on 16 vCPUs, summing to 41 min.", "r²SCAN single point, 8 runs (spin-polarised): from 2.5 min (20 atoms, 700 k-points) to 34 min (80 atoms, 60 k-points, cell with vacuum) on 16 vCPUs, summing to 79 min.", "r²SCAN single point (60 atoms, 60 k-points, spin-polarised, cell with vacuum): 25 min on 16 vCPUs (Intel Xeon).", "Together these used 42 vCPU-hours.", "These runs were for 5 cuts of its faces together."]}}